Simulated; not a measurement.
{"material": "P6₃/mmc V₂AlC(0001) on Fd-3m YNi₂(111)", "family": "joints between two conductors", "design": {"substrate": "YNi2", "film": "V2AlC", "fit": 1}, "method": "One abrupt interface between two stoichiometric slabs in vacuum, at 0 K, with the film strained to the substrate. Indices are on the axes of each space group's standard setting. Each crystal was relaxed beforehand in r²SCAN+rVV10 in VASP. The learned potential PET-MAD ranked its faces and endings, and with D3 chose the arrangement, and but for magnetic metals and some other magnets set the film's thinning and inner displacements and each slab's far face, which DFT holds as they are. r²SCAN+rVV10 in our DFT code (PAW, 480 eV, dipole correction) relaxed up to 6 Å on each side of the interface, and the same atoms of each slab alone, for up to three pairs of endings. The values are those of the pair with the highest work of separation less the cost of its two cuts, which is the potential's less what the bare slabs gain in DFT.", "check_against_measurements": {"summary": "The works were compared with published values for 30 pairs. The 6 pairs of solid elements, whose values rest on estimated surface energies, were 0.27 J/m² off (root mean square), but the 24 of a metal on a carbide, nitride or boride, mostly measured as liquid drops and then raised by 28% (the median by which the solid metals' calculated surface energies exceed their liquids' measured surface tensions), were 1.3 J/m² too high on average, and their differences hardly beat predicting none (1.15 against 1.26 J/m²). The work functions of 41 faces, nearly all of elements, were 0.31 eV off, and 0.11 eV too low on average. Works between other compounds, and the distance, are unchecked. About a fifth of the library was added after this comparison: most of its magnets, ordered alloys and semimetals, every crystal of over 24 atoms, and those with Pr, Nd or a noble gas.", "properties": {"work of separation": {"bar": "missed, with an error in a change of 1.18 J/m², against a bar of 0.45 and 1.44 for predicting no change", "least_change_taken_as_resolved": "1.45 J/m²"}, "contact potential": {"bar": "missed, with an error in a change of 0.41 eV, against a bar of 0.30 and 0.82 for predicting no change", "least_change_taken_as_resolved": "0.45 eV"}}}, "warnings": ["Nothing tests how far the two crystals would react in time, or whether this interface could be grown. Other faces, endings or oxygen contents can give very different values."], "substrate": {"formula": "YNi2", "space_group": "Fd-3m", "lattice_lengths_A": [7.101, 7.101, 7.101], "face": "(111)", "cells_in_the_ending": 1, "outer_planes_before_relaxing": "Ni, Y at 0.5 Å, Ni₃ at 2.0 Å", "on_the_relaxed_bare_face": "each element's outermost atom lies at a depth of 0.0 Å for Ni and 0.1 Å for Y", "bare_work_function_eV": 3.72}, "film": {"formula": "V2AlC", "space_group": "P6_3/mmc", "lattice_lengths_A": [2.88, 2.88, 13.097], "face": "(0001)", "cells_in_the_ending": 1, "outer_planes_before_relaxing": "V, C at 1.1 Å, V at 2.3 Å", "on_the_relaxed_bare_face": "each element's outermost atom lies at a depth of 0.0 Å for V, 1.0 Å for C and 4.3 Å for Al", "note": "The lattice lengths are the unstrained crystal's, and the bare levels the strained film's.", "bare_work_function_eV": 4.88}, "fit": "3 cells of V₂AlC(0001) on 1 of YNi₂(111), with [01-10] along [10-1], in 21.8 Å² and 42 atoms; the film is strained by +0.7% and +0.7% in the plane and −0.4% along its normal", "values": {"work_of_separation_J_per_m2": 3.52, "shortest_distance_across_A": 2.56, "contact_potential_eV": 1.17}, "standard_errors": {}, "definitions": {"work_of_separation_J_per_m2": "The energy to part the interface into two relaxed slabs, with the film still strained.", "shortest_distance_across_A": "The shortest distance between an atom of the substrate and one of the film.", "contact_potential_eV": "The film's work function less the substrate's, on the bare faces that join."}, "search": ["the learned potential PET-MAD, with D3's dispersion, relaxed 48 placings of 6 pairs of endings, and has a work of separation of 4.10 J/m² for this one", "YNi₂ ends, before relaxing and in one cell of its face, in Ni, Y at 0.5 Å, Ni₃ at 2.0 Å", "V₂AlC ends, before relaxing and in one cell of its face, in V, C at 1.1 Å, V at 2.3 Å"], "other_endings": ["in the same DFT with V₂AlC ending in Al, V at 2.1 Å, which ranks 0.27 J/m² behind: contact potential +0.54 eV and work of separation 3.19 J/m², with a bare work function of 4.25 eV for V₂AlC and Al–Ni nearest across (its joined cell's furthest atom, of Al, moved 0.20 Å)", "in the same DFT with YNi₂ ending in Y, Ni at 0.5 Å, Y at 1.0 Å, Ni₃ at 2.6 Å, which ranks 0.31 J/m² behind: contact potential +1.61 eV and work of separation 3.22 J/m², with a bare work function of 3.27 eV for YNi₂ and V–Ni nearest across (its joined cell's furthest atom, of Y, moved 0.35 Å)"], "bonding": "shortest distance across 2.56 Å (V–Ni, the film's atom first); contacts within 1.17 times their covalent radii and 0.7 Å of both atoms' shortest: V–Ni 13.7 per nm² at 2.56–2.57 Å, V–Y 13.7 per nm² at 3.01–3.03 Å", "structure": {"cell_A": [[5.021, 0.0, 0.0], [-2.511, 4.348, 0.0], [0.0, 0.0, 38.4]], "symbols": "Y Ni Ni Ni Y Ni Y Ni Ni Ni Y Ni Y Ni Ni Ni Y Ni Al V C V Al V C V Al V C V Al V C V Al V C V Al V C V", "substrate_atoms": 18, "positions_from_the_learned_potential_A": [[0.01, 2.9, 6.89], [3.76, 0.72, 8.4], [1.25, 0.72, 8.4], [2.51, 2.9, 8.4], [0.0, 2.9, 9.93], [2.51, 1.45, 10.43], [2.51, 4.35, 10.94], [1.26, 2.17, 12.46], [-1.26, 2.17, 12.46], [2.51, 0.0, 12.46], [5.02, 0.0, 14.03], [0.0, 2.9, 14.48], [2.51, 1.45, 15.03], [-1.25, 3.62, 16.51], [1.25, 3.62, 16.51], [0.0, 1.46, 16.51], [2.51, 1.45, 18.08], [-2.51, 4.34, 18.53], [0.03, 2.91, 31.51], [1.7, 0.0, 29.31], [3.37, 0.0, 28.2], [0.02, 2.9, 27.07], [1.69, 0.0, 24.93], [0.02, 2.9, 22.78], [3.37, 0.02, 21.66], [-0.85, 4.33, 20.56], [0.03, 0.01, 31.51], [-0.81, 1.45, 29.31], [0.86, 1.45, 28.2], [0.02, 0.0, 27.07], [-0.82, 1.45, 24.93], [0.02, 0.0, 22.79], [0.87, 1.45, 21.66], [-0.78, 1.43, 20.56], [2.54, 1.46, 31.51], [1.7, 2.9, 29.31], [-1.65, 2.9, 28.2], [2.53, 1.45, 27.07], [1.69, 2.9, 24.93], [2.53, 1.45, 22.78], [-1.66, 2.89, 21.66], [1.69, 2.95, 20.56]], "relaxed_positions_A": [[0.01, 2.9, 6.89], [3.76, 0.72, 8.4], [1.25, 0.72, 8.4], [2.51, 2.9, 8.4], [0.0, 2.9, 9.93], [2.51, 1.45, 10.43], [2.51, 4.35, 10.94], [1.26, 2.17, 12.46], [-1.26, 2.17, 12.46], [2.51, 0.0, 12.46], [5.02, 0.0, 14.02], [0.0, 2.9, 14.5], [2.51, 1.45, 15.0], [-1.25, 3.61, 16.52], [1.25, 3.62, 16.52], [0.01, 1.46, 16.52], [2.52, 1.44, 18.05], [-2.49, 4.34, 18.58], [0.03, 2.9, 31.5], [1.69, -0.0, 29.3], [3.36, -0.0, 28.18], [0.02, 2.9, 27.06], [1.69, -0.0, 24.92], [0.02, 2.9, 22.77], [3.36, 0.01, 21.64], [-0.86, 4.34, 20.55], [0.03, 0.0, 31.5], [-0.82, 1.45, 29.3], [0.85, 1.45, 28.18], [0.02, -0.0, 27.06], [-0.82, 1.45, 24.92], [0.02, -0.0, 22.77], [0.87, 1.45, 21.64], [-0.79, 1.42, 20.55], [2.54, 1.45, 31.5], [1.69, 2.9, 29.3], [-1.66, 2.9, 28.18], [2.53, 1.45, 27.06], [1.69, 2.9, 24.92], [2.53, 1.45, 22.76], [-1.66, 2.89, 21.64], [1.7, 2.94, 20.55]], "largest_force_eV_per_A": 0.017}, "run_times": ["structure search with the learned potential PET-MAD and D3 (42 atoms): 133 s on 16 vCPUs (AMD EPYC).", "r²SCAN+rVV10 relaxation of a slab in our DFT code, 7 runs (18 to 42 atoms): 20 to 226 s each on 16 vCPUs (AMD EPYC, Intel Xeon).", "r²SCAN+rVV10 single point of a slab in our DFT code, 7 runs (18 to 42 atoms): 16 to 78 s each on 16 vCPUs (AMD EPYC)."]}